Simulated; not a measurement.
{"formula": "Ti2O(PO4)2·2H2O", "space_group": "P-1", "property": "refractive index and optical absorption", "method": {"name": "r²SCAN by independent particles, moved to HSE06's gap, without excitons, local fields, phonons or spin–orbit coupling", "program": "dft", "known_error": "In our tests on 54 crystals with direct gaps over 1.2 eV, it missed the refractive index measured below the gap by 3% on average, while Abbe numbers were about a quarter too high, and absorption near the edge was often only half the measured."}, "notes": ["The onsets share the error of HSE06's gap. In our tests on 35 oxides of early transition metals to which it gave over 4 eV, HSE06's gap was always wider than the measured one, mostly an edge of absorption, by 1.0 eV on average.", "Coordinates of k are in the reciprocal axes of the conventional cell.", "The remaining notes are on the crystal's structure and ground state.", "In a wide-gap oxide of Ti, V, Nb, Ta, Mo or W, the gap in r²SCAN is typically 0 to 15% below the measured edge of absorption, by our tests."], "structure": {"cell": {"a": 5.166, "b": 8.725, "c": 9.787, "alpha": 73.41, "beta": 85.64, "gamma": 85.23}, "sites": [["Ti", "2i", 0.0541, 0.3721, 0.3058], ["Ti", "2i", 0.2658, 0.7629, 0.1608], ["H", "2i", 0.1462, 0.852, 0.4621], ["H", "2i", 0.2323, 0.6611, 0.9019], ["H", "2i", 0.4174, 0.5481, 0.8246], ["H", "2i", 0.3731, 0.7898, 0.5605], ["P", "2i", 0.2197, 0.172, 0.068], ["P", "2i", 0.2489, 0.3172, 0.6206], ["O", "2i", 0.0414, 0.7777, 1.0017], ["O", "2i", 0.031, 0.2176, 0.7083], ["O", "2i", 0.2031, 0.225, 0.206], ["O", "2i", 0.1883, 0.8224, 0.5616], ["O", "2i", 0.1912, 0.4952, 0.611], ["O", "2i", 0.2416, 0.5354, 0.2131], ["O", "2i", 0.2446, 0.6012, 0.8308], ["O", "2i", 0.2685, 0.2954, 0.4686], ["O", "2i", 0.2763, 0.9918, 0.1049], ["O", "2i", 0.4388, 0.2583, 0.9686], ["O", "2i", 0.4901, 0.7442, 0.3151]], "relaxed_in": "r²SCAN", "starting_structure": "a measured one from the Crystallography Open Database"}, "values": {"refractive_index_at_long_wavelengths": 1.79, "electronic_permittivity": 3.2, "refractive_index_at_589_nm": 1.83, "refractive_index_at_589_nm_by_polarisation": {"at 42° from c": 1.77, "at 46° from a": 1.84, "at 13° from b": 1.88}, "birefringence_at_long_wavelengths": 0.095, "birefringence_at_589_nm": 0.111, "abbe_number": 25, "onset_of_direct_absorption_at_1_per_μm_eV": 4.71, "onset_above_band_gap_eV": 0.2, "onset_of_direct_absorption_at_10_per_μm_eV": 4.9, "direct_absorption_at_589_nm_per_μm": 0, "efficiency_of_an_ideal_solar_cell_0.5_μm_thick_by_direct_absorption_percent": 0.0}, "ground_state": {"method": "r²SCAN", "program": "dft", "energy_above_hull_meV_per_atom": 0, "magnetic_order": "none"}, "notes_on_the_results": {"notes": ["Every transition is moved up by 1.28 eV, which makes the least direct gap 4.51 eV, as in HSE06. That is also its band gap.", "The transition across r²SCAN's least direct gap, at the zone-boundary point k = (0, 0.5, 0), is forbidden or nearly so: its Kane energy 2|p|²/m is under 0.01 eV. The first transition at that point whose mean Kane energy is 1 eV or more lies 0.67 eV higher.", "Some polarisation reaches 1 per μm at 4.63 eV, and at 4.75 eV all of them do, a spread of 0.12 eV. The first polarisation lies at 23° from a and the last at 21° from b, 76° apart.", "Up to 12 eV, the mean ε₂, smoothed, has peaks of 4.5 at 5.3 eV and 2.0 at 10.1 eV."]}, "run_times": {"this_property": ["HSE06 single point with band energies (38 atoms, 18 k-points, bands at 6 k-points): 35 s on 16 vCPUs (AMD EPYC).", "r²SCAN single point with independent-particle optics, 2 runs (38 atoms, 48 k-points): 19 s (1 k-point for the optics, 75 empty bands) and 7.8 min (118 empty bands) on 16 vCPUs (AMD EPYC).", "Together these used 2.3 vCPU-hours."]}}